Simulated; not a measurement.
{"formula": "Rb3NaPu2Se6", "space_group": "C2/m", "property": "magnetic ordering temperature, exchange couplings and magnons", "method": {"name": "r²SCAN linear response, with a classical Monte Carlo", "program": "The DFT code and UppASD 6.0.2", "known_error": "Our tests had too few crystals with such spins to give its error."}, "notes": ["These values belong to the calculated collinear order, which may well not be the real one, and another order would have others.", "The spins are turned slightly, with all the electrons free to relax, and the energy is mapped on E = −Σ J e·e over pairs of unit vectors, so a positive J favours parallel spins.", "The response is on a k-mesh of 60 points, with 252 empty bands and a smearing of 0.05 eV.", "The Curie–Weiss temperature is much rougher than an ordering temperature, and can have the wrong sign where couplings compete.", "With the same couplings, quantum spins S would have mean-field and Curie–Weiss temperatures (S + 1)/S times as large as these classical ones.", "An element's sites are numbered as they come in the structure.", "The remaining notes are on the crystal's structure and ground state.", "A partly filled 5f shell has several states in r²SCAN, and a calculation can end in one that is up to 0.1 eV per atom above the lowest, with another gap and another ranking of the magnetic orders.", "r²SCAN puts the filled 5f levels of plutonium too high and the empty ones too low, so the real gap may be much wider than r²SCAN's.", "With spin–orbit coupling a gap in r²SCAN+rVV10 is usually too narrow, so it needn't be nearer the real one than the gap without.", "r²SCAN+rVV10 can choose the wrong magnetic order, or give one to a crystal that really has none."], "caution": "Some of these results are doubtful; see the notes after them.", "values": {"neel_temperature_K": null}, "structure": {"cell": {"a": 7.403, "b": 12.819, "c": 8.189, "beta": 107.4}, "sites": [["Rb", "2a", 0, 0, 0], ["Rb", "4g", 0, 0.3441, 0], ["Na", "2d", 0, 0.5, 0.5], ["Pu", "4h", 0, 0.1678, 0.5], ["Se", "4i", 0.2091, 0, 0.6924], ["Se", "8j", 0.2448, 0.3213, 0.6994]], "relaxed_in": "r²SCAN+rVV10", "starting_structure": "a calculated one from the Alexandria database"}, "ground_state": {"method": "r²SCAN+rVV10", "program": "dft", "energy_above_hull_meV_per_atom": 0, "magnetic_order": "antiferromagnetic"}, "notes_on_the_results": {"notes": ["Because of the f moments of Pu, none of the figures below is given as a value.", "In this calculation it is an insulator. Its spins are Pu 3.98 μB, with what they induce around them. The moments on Se1 (0.11 μB) and Se2 (0.12 μB) count as induced, and not as spins. Spin–orbit coupling is left out, and the functional describes the f moments of Pu badly, so what follows may be far from the truth.", "The chief couplings in meV, each with the first atom's number of such neighbours and how their spins lie: Pu–Pu +15.8 (1 at 4.26 Å, parallel), +10.5 (1 at 4.26 Å, opposed), +16.2 (1 at 4.30 Å, parallel), +0.21 (2 at 7.40 Å, opposed), +0.11 (4 at 7.40 Å, half opposed), +0.02 (4 at 8.19 Å, 25% opposed).", "All of one atom's couplings add up to: Pu +21.3 meV. In such a sum each counts as positive where it favours this order. The model fades them out between 7 and 14 Å, and each sum is of the faded ones, though the chief couplings are given whole. Pairs that the crystal's symmetry relates have different couplings in this order, which no Heisenberg model on a rigid lattice would give. One cause may be that the order strains the cell, so that the pairs' lengths differ from those listed by up to 0.06 Å. The couplings are therefore averaged, and then add up to: Pu +15.8 meV. In the model, parallel spins lie 14 meV per spin below this order, with the structure held.", "Cooled in UppASD, the model ends in another collinear order, 14 meV per spin below this order. That gain is 63.4% of the cooled state's energy. In that state the Pu–Pu pairs at 4.26 Å that are opposed in this order have a mean cosine of +1.00, and the Pu–Pu pairs at 7.40 Å that are opposed in this order have a mean cosine of +1.00. That is for the averaged couplings. With those that were calculated, a small turn lowers this order's energy markedly, so a canted state or another order may lie lower.", "In a classical Monte Carlo (UppASD) the cooled state orders at 60 K, against 167 K in mean field. That state isn't the collinear order that was calculated. Couplings from small turns may not hold so far from the calculated order, so they suggest only that turning some spins would lower it. In one direction its order has next to no stiffness, since its layers or chains are hardly coupled or since couplings cancel, and a lone layer or chain of such spins never quite orders. So the Monte Carlo's figure is only an estimate: the temperature at which the order spreads across the finite sample that was simulated, or across one of its layers. Whether and where the real crystal orders would depend on its anisotropy and on quantum fluctuations, which are left out. The Curie–Weiss temperature is +167 K for these classical spins.", "The remaining notes are on the crystal's structure and ground state.", "The ground state's moments on plutonium are the spins alone, without the orbital moments that spin–orbit coupling brings. The real moments on plutonium, and their order, may be quite different, or they may vanish.", "In its magnetic order, a distortion strains the crystal by up to 1.0% and shifts atoms by up to 0.01 Å, which is averaged out in the structure that is given.", "The ground state's band edges weren't searched for again with spin–orbit coupling, so its gap with that may be too wide."]}, "run_times": {"this_property": ["r²SCAN single point (24 atoms, 24 k-points, spin-polarised, light settings): 78 s on 16 vCPUs (Intel Xeon).", "r²SCAN single point with exchange couplings (24 atoms, 60 k-points, spin-polarised): 34 min on 32 vCPUs (Intel Xeon).", "UppASD, classical Heisenberg Monte Carlo temperature scan with the model's ground state (4 spins and 120 couplings per cell, supercells of some thousands of spins): 2.1 min on 16 vCPUs (AMD EPYC).", "Together these used 19 vCPU-hours."]}}